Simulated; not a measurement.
{"formula": "Ga4SnSe7", "space_group": "Pc", "property": "relaxed structure and ground state", "method": {"name": "BEEF-vdW", "program": "VASP 6.6.1", "in_general": "The crystal is relaxed with density functional theory in VASP, a plane-wave PAW code, using BEEF-vdW, a nonlocal van der Waals functional that was trained on molecules, solids and surfaces, with spin. DFT starts from a learned potential's guess (PET-MAD or PET-OMat) where that lies near the starting structure, and from the starting structure too where the guess goes far. A few collinear magnetic orders are tried wherever a moment survives, and the relaxation keeps the starting symmetry unless such an order lowers it. All this is at 0 K, for perfectly ordered crystals, without zero-point energy, spin–orbit coupling or a Hubbard U. VASP gives the energies, forces and stresses, and our own optimiser moves the atoms and the cell, with the stress corrected for the finite cutoff."}, "structure": {"cell": {"a": 7.782, "b": 6.871, "c": 13.417, "beta": 106.18}, "sites": [["Ga", "2a", 0, 0.0569, 0], ["Ga", "2a", 0.247, 0.4268, 0.5047], ["Ga", "2a", 0.3667, 0.2449, 0.2387], ["Ga", "2a", 0.4992, 0.0687, 0.0005], ["Sn", "2a", 0.8377, 0.3578, 0.1889], ["Se", "2a", 0.0876, 0.0567, 0.1919], ["Se", "2a", 0.2104, 0.2411, 0.922], ["Se", "2a", 0.3767, 0.4206, 0.6897], ["Se", "2a", 0.4822, 0.2685, 0.4338], ["Se", "2a", 0.6013, 0.0474, 0.1923], ["Se", "2a", 0.73, 0.2622, 0.9557], ["Se", "2a", 0.9542, 0.2764, 0.4357]], "relaxed_in": "BEEF-vdW", "starting_structure": "a measured one from the Crystallography Open Database", "before_relaxation": {"space_group": "Pc", "cell": {"a": 7.577, "b": 6.666, "c": 13.023, "beta": 106.68}, "sites": [["Ga", "2a", 0, 0.0616, 0], ["Ga", "2a", 0.2491, 0.4235, 0.5075], ["Ga", "2a", 0.3723, 0.2482, 0.2421], ["Ga", "2a", 0.5039, 0.0732, 0.0023], ["Sn", "2a", 0.8464, 0.3718, 0.1912], ["Se", "2a", 0.09, 0.0601, 0.1941], ["Se", "2a", 0.2121, 0.2449, 0.9241], ["Se", "2a", 0.3688, 0.412, 0.6948], ["Se", "2a", 0.4854, 0.2689, 0.439], ["Se", "2a", 0.6092, 0.056, 0.1958], ["Se", "2a", 0.7288, 0.2666, 0.9505], ["Se", "2a", 0.9546, 0.2755, 0.4351]]}}, "values": {"volume_Å3_per_atom": 28.71, "density_g_per_cm3": 4.58, "formation_energy_eV_per_atom": -0.585, "band_gap_eV": 1.56, "least_direct_gap_eV": 1.56, "magnetic_order": "none"}, "measured": ["Measured at an unlisted temperature: a = 7.577 Å, b = 6.666 Å, c = 13.023 Å and β = 106.68° (Luo et al., Chemistry of Materials, 2014; COD 4001921). The relaxed volume is 9.3% larger. In the measured cell, the relaxed fractional coordinates put every atom within 0.12 Å of its measured place."], "notes_on_the_results": {"notes": ["Relaxed Ga₄SnSe₇: space group Pc, 24 atoms in the primitive cell, 28.71 Å³ per atom, 4.58 g/cm³", "Neighbours: Ga1, Ga2, Ga3 and Ga4 have 4 Se at 2.40 to 2.53 Å [GaSe₄ tetrahedron, angles 101 to 122°]. Sn has 4 Se (2 at 2.83, 1 at 3.08 and 1 at 3.23 Å) [SnSe₄, all to one side, with angles of 81, 82, 84 and 158°]. Se1, Se5 and Se6 have 2 Ga at 2.44 to 2.49 Å (101 to 105° apart) and 1 Sn at 2.83 to 3.08 Å. Se2 and Se4 have 3 Ga at 2.47 to 2.53 Å. Se3 has 2 Ga at 2.40 and 2.41 Å (103° apart). Se7 has 2 Ga at 2.44 Å (104° apart) and 1 Sn at 3.23 Å. The shortest Ga–Sn distance is 3.68 Å and Ga–Ga 3.77 Å.", "Formation energy: −0.585 eV per atom, from α-Ga (space group Cmce), grey Sn (space group Fd-3m) and trigonal Se (space group P3_121).", "Magnetism: no moments survive from a start with parallel spins.", "Band gap (BEEF-vdW): 1.56 eV, direct, at Γ."]}, "run_times": {"this_calculation": ["The learned potential PET-MAD, first guess at the structure, which DFT may not use (24 atoms): 11 s on 4 vCPUs (AMD EPYC).", "VASP, BEEF-vdW single point, 2 runs (24 atoms): 2.2 min (12 k-points, spin-polarised, light settings) and 3.9 min (36 k-points) on 32 vCPUs (AMD EPYC).", "The learned potential PET-OMat, finite-difference Hessian to precondition DFT's relaxation (24 atoms): 13 s on 4 vCPUs (AMD EPYC).", "VASP, BEEF-vdW relaxation (24 atoms, 12 k-points, 4 steps): 7.7 min on 32 vCPUs (AMD EPYC).", "VASP, BEEF-vdW single point with band energies (24 atoms, 12 k-points, bands at 114 k-points): 30 min on 32 vCPUs (AMD EPYC).", "Together these used 24 vCPU-hours."]}}